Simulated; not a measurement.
{"formula": "Hf5Mn4Al", "space_group": "P4/mmm", "property": "magnetic ground state among collinear orders", "method": {"name": "r²SCAN", "program": "dft", "known_error": "On metals of V to Ni other than oxides and halides in our tests, it told rightly whether a magnet has a net moment or is an antiferromagnet in 82 of 96, made strong magnets' net moments 14% too large on average, and gave moments to 13 of 22 that have no magnetic order. Its competing phases and elements may have used any of our builds. Put on one zero, their energies agreed within 0.13 meV per atom in nine of ten, but about one magnetic run in fifty ended in another state."}, "notes": ["The moments are spins alone, and a site's is that within a sphere whose radius is about 0.4 of its atom's shortest bond.", "A label such as Hf2 counts that element's sites, in the structure's order.", "The values with spin–orbit coupling rest on a further run, with no atom moved and the spins started along c. All the others leave it out.", "Plain r²SCAN's moments in the antiferromagnetic metals that we tested were about right where the measured ones are large, but 1 to 2 μB too high where those are about 2 μB or less. Plain r²SCAN also gives moments, small or large, to many metals that have no magnetic order.", "r²SCAN's large moments on Mn made several metals' volumes over 5% too large in our tests."], "caution": "Some of these results are doubtful; see the notes after them.", "structure": {"cell": {"a": 3.214, "c": 16.349}, "sites": [["Hf", "1a", 0, 0, 0], ["Hf", "2g", 0, 0, 0.2068], ["Hf", "2g", 0, 0, 0.3909], ["Mn", "2h", 0.5, 0.5, 0.1013], ["Mn", "2h", 0.5, 0.5, 0.3014], ["Al", "1d", 0.5, 0.5, 0.5]], "relaxed_in": "r²SCAN", "starting_structure": "a calculated one from the Alexandria database"}, "values": {"magnetic_order": "antiferromagnetic", "kind_of_order_is_decided_in_this_method": true, "net_moment_μB_per_formula_unit": 0.0, "site_moments_μB": {"Hf2": [0.21, -0.21], "Mn1": [3.04, -3.04]}, "with_spin_orbit": {"sizes_of_spin_moments_μB": {"Hf": {"from": 0.0, "to": 0.2}, "Mn": {"from": 0.02, "to": 3.07}}}, "without_it_on_the_same_k_points": {"sizes_of_spin_moments_μB": {"Hf": {"from": 0.0, "to": 0.2}, "Mn": {"from": 0.03, "to": 3.05}}}, "list_of_orders": [{"order": "parallel spins", "energy_meV_per_magnetic_atom": 0}, {"order": "spins opposed in none of the Mn1–Mn1 pairs at 3.07 Å, none at 3.25 Å and all at 12.95 Å", "energy_meV_per_magnetic_atom": 0.2}, {"order": "the ground state's order (spins opposed in all of the Mn1–Mn1 pairs at 3.07 Å, none at 3.25 Å and all at 12.95 Å)", "energy_meV_per_magnetic_atom": 17.2}, {"order": "spins opposed in none of the Mn1–Mn1 pairs at 3.07 Å, half at 3.25 Å and none at 12.95 Å", "energy_meV_per_magnetic_atom": 30}]}, "ground_state": {"method": "r²SCAN", "program": "dft", "energy_above_hull_meV_per_atom": 117}, "notes_on_the_results": {"notes": ["By their coarse meshes of k-points, the list's energies can be several meV off.", "Spins are parallel out to 3.21 Å, and opposed in all of the Mn1–Mn1 pairs at 3.31 Å and in none at 4.55 Å. The spins form alternating (001) layers, 3.3 to 13.0 Å apart.", "This is the lowest state found from 19 collinear starts. The list's distances and energies, per magnetic atom, are from rougher runs with fewer k-points, on the structure relaxed from parallel spins. With the two compared states relaxed and with the full k-points, this state lies 23 meV per magnetic atom below parallel spins. The list leaves out further states, from +41 up. The atoms that count as magnetic here are half of the Mn.", "This order ends lower than in the list, after a relaxation that strains the crystal by up to 2.0% and shifts atoms by up to 0.09 Å."]}}